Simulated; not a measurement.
{"formula": "MgIn2GeN4", "space_group": "I-42m", "property": "core-level binding energy in X-ray photoemission", "of": {"line": "Mg 2p3/2"}, "method": {"name": "HSE06 without the valence electrons' spin–orbit coupling, with a core electron taken out of one atom in a supercell of 64 atoms, and the valence electrons relaxed (ΔSCF)", "program": "dft", "known_error": "In our tests without moments, this calculation in HSE06 missed 25 measured lines of B to Ti by 0.45 eV on average, mostly on the low side."}, "notes": ["The hole leaves the supercell charged. The DFT code adds 0.36 eV for its periodic images, with the electrons' permittivity of 6.0 to 6.2 that it gives in r²SCAN.", "Counted from the valence band's top, an energy tells as much of that top as of the atom's charge, and a spectrum that is counted from the Fermi level would lie higher.", "The energies are the calculation's own, with no measured line to set their scale. In the supercell, the DFT code's search for a lower state of the electrons was off. Satellites, vibrations and surfaces are left out.", "The remaining notes are on the crystal's structure and ground state.", "The gap in r²SCAN is typically 20 to 30% too narrow, by our tests."], "values": {"binding_energy_from_the_valence_band_top_eV": 47.66, "counted_from": "the valence band's top"}, "structure": {"cell": {"a": 4.838, "c": 9.295}, "sites": [["Mg", "2a", 0, 0, 0], ["In", "4d", 0, 0.5, 0.25], ["Ge", "2b", 0, 0, 0.5], ["N", "8i", 0.2295, 0.2295, 0.3891]], "relaxed_in": "r²SCAN", "starting_structure": "a calculated one from the Alexandria database"}, "ground_state": {"method": "r²SCAN", "program": "dft", "energy_above_hull_meV_per_atom": 40, "magnetic_order": "none"}, "notes_on_the_results": {"notes": ["The same calculation in plain r²SCAN gives 49.51 eV. Part of that difference is the core's own, and alike in all of the element's crystals."]}, "run_times": {"this_property": ["HSE06 single point (8 atoms, 128 k-points): 12 s on 16 vCPUs (AMD EPYC).", "r²SCAN DFPT permittivity and Born charges with their ground state (8 atoms, 200 k-points, 8×8×8 k-mesh for the density and further k-points of its own for the field's response): 25 s on 16 vCPUs (AMD EPYC).", "pydefect, image-charge correction: 1 s on 4 vCPUs (Intel Xeon).", "HSE06 ΔSCF core-level binding energy from a ground state and a spin-polarised core-hole run (64 atoms, 16 k-points): 8.4 min on 32 vCPUs (AMD EPYC).", "r²SCAN single point (8 atoms, 128 k-points): 6 s on 4 vCPUs (Intel Xeon).", "r²SCAN ΔSCF core-level binding energy from a ground state and a spin-polarised core-hole run (64 atoms, 16 k-points): 54 s on 16 vCPUs (AMD EPYC).", "Together these used 4.9 vCPU-hours."]}}